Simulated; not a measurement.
{"formula": "TbNiSb2", "space_group": "P4/nmm", "property": "plasma frequency and Fermi velocity", "method": {"name": "r²SCAN", "program": "Our DFT code and BoltzTraP2 26.3.1", "known_error": "In our tests on 28 metals, its plasma frequencies missed the measured ones by 13% in the median and were mostly too high, most of all in the magnets Fe and FeSn, at 1.7 and 2.6 times the measured."}, "notes": ["BoltzTraP2 interpolated the bands from 1903 irreducible k-points. The sums over the Fermi surface are at 300 K, without spin–orbit coupling. The plasma frequency is Drude's, unscreened. All electrons are taken to have one mean free path λ, which isn't calculated. Correlations that make electrons heavier are left out.", "The remaining notes are on the crystal's structure and ground state.", "Tb is calculated as trivalent, with its 4f electrons held in the core, so their moment and levels are left out. Its PAW file is pslibrary's, regenerated with an added f projector that was set by agreement with VASP.", "The ground state's values with spin–orbit coupling are our DFT code's without it, plus the changes that VASP finds in r²SCAN, since our DFT code can't add it with our PAW files that hold 4f electrons in the core."], "values": {"plasma_frequency_eV": 4.06, "rms_fermi_velocity_1e5_m_per_s": 5.08, "resistivity_times_mean_free_path_1e-16_ohm_m2": 17.0, "lowest_plasma_frequency_eV": 2.54, "highest_plasma_frequency_eV": 4.63, "resistivity_times_mean_free_path_along_best_axis_1e-16_ohm_m2": 13.4, "resistivity_times_mean_free_path_along_worst_axis_1e-16_ohm_m2": 36.7}, "structure": {"origin_choice": 2, "cell": {"a": 4.337, "c": 9.461}, "sites": [["Tb", "2c", 0.25, 0.25, 0.2389], ["Ni", "2a", 0.75, 0.25, 0], ["Sb", "2b", 0.75, 0.25, 0.5], ["Sb", "2c", 0.25, 0.25, 0.8629]], "relaxed_in": "r²SCAN", "starting_structure": "a calculated one from the Materials Project"}, "ground_state": {"method": "r²SCAN", "program": "our DFT code", "energy_above_hull_meV_per_atom": 58, "magnetic_order_without_4f_moments": "none"}, "notes_on_the_results": {"notes": ["The plasma frequency is 4.63 eV in the ab plane and 2.54 along c, with a root mean square of 4.06. On their own k-mesh, these sums have 0.54 states per eV and atom at the Fermi level.", "The resistivity times λ is 13.4 × 10⁻¹⁶ Ω m² in the ab plane and 36.7 along c, with a harmonic mean of 17.0."]}, "run_times": {"this_property": ["Our DFT code, r²SCAN single point with band energies, 2 runs (8 atoms, 294 k-points): 16 s (bands at 56 k-points) and 22 s (bands at 126 k-points) on 4 vCPUs (AMD EPYC).", "Our DFT code, r²SCAN single point with band energies, 8 runs (8 atoms, 294 k-points): from 10 s (bands at 288 k-points) to 27 s (bands at 951 k-points) on 16 vCPUs (AMD EPYC), summing to 2.1 min.", "BoltzTraP2, band interpolation and Boltzmann transport, 5 runs (8 atoms, 6 bands): from 5 s (56 irreducible k-points) to 29 s (1,903 irreducible k-points) on 4 vCPUs (AMD EPYC), summing to 53 s.", "Together these used 39 vCPU-minutes."]}}